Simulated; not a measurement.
{"formula": "ScIr3Si7", "space_group": "R-3c", "property": "surface energy and work function", "of": {"face": "(1 1 -2 3)", "terminations": ["Si, with Sc at 0.29 Å beneath it as cut", "Si, with 2 Si at 0.24 Å beneath it as cut"]}, "method": {"name": "r²SCAN on a slab", "program": "dft", "known_error": "In our r²SCAN tests, work functions were 0.2 eV too low on average and up to 0.7 (37 faces of 16 crystals), and five elements' mean surface energies within 21% of measurement; compounds' are untested."}, "notes": ["The surface stress is rough: in our test on one face of a metal, it went from 0.8 to 1.9 N/m with the mesh and the thickness.", "The cut parts a slightly buckled plane of atoms, and a face that ends in the whole plane can have very different values.", "The cut breaks 13.1 Ir–Si (2.42 to 2.50 Å), 12.1 Sc–Si (3.11 to 3.16 Å), 5.0 Sc–Ir (3.04 Å) and 4.0 Si–Si (2.55 Å) bonds per nm², for the two new faces together.", "The slab's two sides differ, so its energy and stress are their means, and any pair of numbers is in the order of the terminations.", "The slab is bare and stoichiometric. A learned potential (PET-OMat) chose its cut and starting positions, from which r²SCAN relaxed it, with its middle held. A reconstruction may have been missed, and no other thickness was tried.", "The values leave out spin–orbit coupling."], "caution": "Some of these results are doubtful; see the notes after them.", "structure": {"cell": {"a": 7.522, "c": 19.907}, "sites": [["Sc", "6b", 0, 0, 0], ["Ir", "18e", 0.3238, 0, 0.25], ["Si", "6a", 0, 0, 0.25], ["Si", "36f", 0.0119, 0.2011, 0.1376]], "relaxed_in": "r²SCAN", "starting_structure": "a measured one from the Crystallography Open Database", "slab": {"atoms": 88, "thickness_A": 13.1, "surface_cell": {"a": 7.93, "b": 13.03, "gamma": 74.1}}}, "values": {"mean_surface_energy_J_per_m2": 1.6, "work_function_eV": [4.56, 4.9], "mean_tensile_surface_stress_averaged_over_directions_N_per_m": 2.5, "outer_atoms_move_out_from_slab_middle_A": [{"Si": 0.17}, {"Si": -0.48}]}, "ground_state": {"method": "r²SCAN", "program": "dft", "energy_above_hull_meV_per_atom": 0, "magnetic_order": "none"}, "notes_on_the_results": {"notes": ["Relaxing forms new Ir–Si bonds of 2.52 Å in place of severed ones.", "It moves Si atoms by up to 1.1 Å, so the values are of a face that has rearranged, and may no longer end as it was cut.", "Another cut of this face gives 1.55 J/m², as the mean of its two sides."]}, "run_times": {"this_property": ["The learned potential PET-OMat, first guess at the structure, which DFT may not use (22 atoms): 9 s on 4 vCPUs (AMD EPYC).", "The learned potential PET-OMat, screening and relaxations of candidate slabs, 3 runs (at most 112 atoms): from 2.1 min (1 face) to 7.0 min (14 faces) on 16 vCPUs, summing to 11 min.", "r²SCAN relaxation in a fixed cell, 6 runs (cell with vacuum): from 33 s (44 atoms, 25 k-points, 5 steps) to 6.4 min (88 atoms, 15 k-points, 12 steps) on 16 vCPUs, summing to 19 min.", "r²SCAN single point, 11 runs: from 35 s (44 atoms, 64 k-points, cell with vacuum) to 4.2 min (88 atoms, 35 k-points, cell with vacuum) on 16 vCPUs (AMD EPYC), summing to 24 min.", "Together these used 14 vCPU-hours.", "These runs were for 6 cuts of its faces together."]}}